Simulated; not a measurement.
{"formula": "BaErCuS3", "space_group": "Cmcm", "property": "effective masses", "method": {"name": "r²SCAN without spin–orbit coupling or phonons, as the bare bands' conductivity masses, averaged over each edge's carriers at 300 K", "program": "Our DFT code and BoltzTraP2 26.3.1", "known_error": "We have no test with 4f electrons in the core, and in our tests against HSE06 with spin–orbit coupling, r²SCAN's mean masses were 8% off for the electrons of 12 semiconductors and 13% off for the holes of nine, which were mostly too light."}, "notes": ["A carrier's mass is the harmonic mean over directions.", "The distance to the next band is the least at one k-point, among the states within 0.1 eV of the edge.", "Real 4f levels, which are left out, can lie within the gap, and then take the place of a band edge.", "Coordinates of k are in the reciprocal axes of the conventional cell.", "The remaining notes are on the crystal's structure and ground state.", "Er is calculated as trivalent, with its 4f electrons held in the core, so their moment and levels are left out. Its PAW file is pslibrary's, regenerated with an added f projector that was set by agreement with VASP.", "r²SCAN puts Cu's and Ag's filled d levels too high, so such a compound's gap is typically 0.6 to 1.1 eV too narrow, and can close."], "caution": "The crystal's structure or ground state is in some doubt; see the notes after the results.", "values": {"electron_mass_mₑ": 0.58, "electron_masses_by_direction_mₑ": {"along a": 0.35, "along b": 0.82, "along c": 0.93}, "electron_density_of_states_mass_mₑ": 0.64, "effective_density_of_conduction_states_at_300_K_per_cm3": 1.3e+19, "conduction_bottom_at": "zone-boundary point k = (0, 1, 0)", "distance_to_the_next_conduction_band_eV": 0.54, "hole_mass_mₑ": 0.98, "hole_masses_by_direction_mₑ": {"along a": 0.51, "along c": 1.5, "along b": 2.3}, "hole_density_of_states_mass_mₑ": 1.1, "effective_density_of_valence_states_at_300_K_per_cm3": 2.8e+19, "valence_top_at": "Γ", "distance_to_the_next_valence_band_eV": 0.05}, "structure": {"cell": {"a": 3.984, "b": 13.522, "c": 10.139}, "sites": [["Ba", "4c", 0, 0.256, 0.25], ["Er", "4a", 0, 0, 0], ["Cu", "4c", 0, 0.5322, 0.25], ["S", "4c", 0, 0.9351, 0.25], ["S", "8f", 0, 0.3696, 0.562]], "relaxed_in": "r²SCAN", "starting_structure": "a calculated one from the Materials Project"}, "ground_state": {"method": "r²SCAN", "program": "our DFT code", "energy_above_hull_meV_per_atom": 0, "magnetic_order_without_4f_moments": "none"}, "notes_on_the_results": {"notes": ["The remaining notes are on the crystal's structure and ground state.", "Learned potentials relaxed some other structures of this formula and put them higher, and DFT didn't calculate them, so one may still be lower."]}, "run_times": {"this_property": ["Our DFT code, r²SCAN single point with band energies (12 atoms, 48 k-points, bands at 48 k-points): 12 s on 4 vCPUs (AMD EPYC).", "Our DFT code, r²SCAN single point with band energies, 5 runs (12 atoms, 48 k-points): from 10 s (bands at 320 k-points) to 13 s (bands at 250 k-points) on 16 vCPUs (AMD EPYC), summing to 55 s.", "BoltzTraP2, band interpolation and Boltzmann transport (12 atoms, 6 bands, 577 irreducible k-points): 19 s on 4 vCPUs (AMD EPYC).", "Together these used 17 vCPU-minutes."]}}